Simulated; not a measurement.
{"formula": "Rb2NaAl6F21", "space_group": "C2", "property": "point defect", "of": {"defect": "interstitial Al"}, "method": {"name": "r²SCAN supercell at one k-point, searched from several starting structures in PBEsol, corrected for its size, and set against HSE06's band edges", "program": "VASP 6.6.1, with our DFT code for the band edges and the permittivity, and pydefect 0.10.1 for the correction"}, "notes": ["The remaining notes are on the crystal's structure and ground state.", "The gap of a halide in r²SCAN is typically 25 to 35% too narrow, by our tests."], "caution": "Some of these results are doubtful; see the notes after them.", "values": {"host_band_gap_eV": 9.56, "stable_charges": [3, 1, 0, -1], "transition_levels": [{"charges": "+3/+1", "above_valence_band_eV": 5.25, "below_conduction_band_eV": 4.31}, {"charges": "+1/0", "above_valence_band_eV": 7.51, "below_conduction_band_eV": 2.05}, {"charges": "0/-1", "above_valence_band_eV": 9.46, "below_conduction_band_eV": 0.1}], "formation_energy_with_fermi_level_at_valence_band_top_eV": {"+3": -13.99, "+2": -7.92, "+1": -3.48, "0": 4.03, "-1": 13.5}, "formation_energy_with_fermi_level_in_mid_gap_eV": 0.36, "growth_for_these_energies": {"favours_the_defect": "most", "chemical_potentials_from_elements_at_0_K_eV": {"Al": 0.0}, "in_equilibrium_with": ["elemental Al"]}, "opposite_growth": {"chemical_potentials_from_elements_at_0_K_eV": {"Al": -12.21}, "in_equilibrium_with": ["F₂ gas at 1000 K and 1 bar", "solid AlF₃ from the Materials Project"], "adds_to_formation_energy_eV": 12.21}, "unpaired_electrons": {"+3": 0, "+1": 0, "0": 1, "-1": 2}, "capture_of_a_carrier": {"charge_before": 0, "captures": "hole", "zero_phonon_line_eV": 7.51, "relaxation_energy_eV": 1.1, "mean_phonon_energy_meV": 60, "huang_rhys_factor": 18.4, "classical_barrier_to_nonradiative_capture_eV": 9.36, "emission_peak_if_radiative_eV": 6.41, "emission_width_at_300_K_eV": 0.67}}, "structure": {"cell": {"a": 12.044, "b": 6.975, "c": 10.149, "beta": 113.2}, "sites": [["Rb", "4c", 0.1368, 0, 0.9067], ["Na", "2a", 0, 0.4787, 0], ["Al", "4c", 0.0635, 0.4651, 0.6909], ["Al", "4c", 0.1867, 0.2154, 0.31], ["Al", "4c", 0.1867, 0.716, 0.307], ["F", "2b", 0, 0.5127, 0.5], ["F", "4c", 0.0347, 0.6489, 0.2861], ["F", "4c", 0.0526, 0.2839, 0.3397], ["F", "4c", 0.1075, 0.2239, 0.1252], ["F", "4c", 0.1231, 0.4222, 0.8757], ["F", "4c", 0.1402, 0.717, 0.12], ["F", "4c", 0.1454, 0.9647, 0.3118], ["F", "4c", 0.1603, 0.2833, 0.6641], ["F", "4c", 0.1754, 0.6495, 0.712], ["F", "4c", 0.2308, 0.4656, 0.3133], ["F", "4c", 0.2305, 0.7045, 0.4989]], "relaxed_in": "r²SCAN", "starting_structure": "a measured one from the Crystallography Open Database"}, "ground_state": {"method": "r²SCAN", "program": "our DFT code", "energy_above_hull_meV_per_atom": 1, "magnetic_order": "none"}, "notes_on_the_results": {"notes": ["By its imaginary polar vibration the perfect crystal would distort at 0 K, and these numbers are for the undistorted form.", "Charges from +3 to −1 were calculated, in a supercell of 90 atoms whose images lie 10.1 Å apart. There, at one mean-value k-point, away from Γ, VASP relaxed 15 defect structures with PBEsol, and then, with r²SCAN, the best at each charge that the defect held. A relaxation stops, often at its first step in the second functional, once it is predicted to gain under 4 meV more in the first or 8 meV in the second, and that gain is counted. One that runs out of steps may have up to 50 meV left. The size correction (after Kumagai and Oba) uses a static permittivity taken as 4.8 to 11.6 by axis. In our DFT code's perturbation theory with r²SCAN a polar vibration is imaginary, at 26i cm⁻¹, so the crystal has no static permittivity of its own, and that vibration is taken as real and very soft.", "Aligned by the mean electrostatic potential, HSE06's valence-band top lies 1.14 eV below r²SCAN's, and its conduction-band bottom 0.19 eV above r²SCAN's, whose gap is 8.24 eV with the supercell's settings. Unless it is said below, a deep level stays put while those edges move, so its depth changes by that edge's shift.", "The level (+3/+1) takes more than one electron at once (negative U), and there the charge +2 lies 0.81 eV higher.", "At a charge of +3, it has 5 F at 1.63 to 1.87 Å, and one F atom has moved 2.9 Å towards it. At a charge of +1, it has 6 F at 2.40 to 2.88 Å. At a charge of 0, with one unpaired electron and 53% of the atoms' spin on one Al, it has 16 F at 3.04 to 3.70 Å. At a charge of −1, with two unpaired electrons and 44% of the atoms' spin on one Al, it has 17 F at 3.08 to 3.70 Å.", "These energies put the crystal 1 meV per atom above its competing phases of other formulas, which is within the functional's error, so it is taken as level with them, which narrows the chemical potentials' range or fixes them.", "At a charge of 0 the defect can capture a hole from the valence-band top, which frees 7.51 eV. The atoms then move, by 3.9 amu^½ Å in mass-weighted distance, and give 1.10 eV to phonons, so the emission peaks at 6.41 eV. Of that relaxation, 0.67 eV is the correction for the cell's size, mostly for the ions' polarisation beyond it. The motion and its forces are only those within the cell. By the forces that set off that motion, the phonons' mean energy is 60 meV, and so the Huang–Rhys factor is 18. That makes the band 0.60 eV wide at half its height in the cold, and 0.67 eV at 300 K. The two states' parabolas cross 9.4 eV up, which is the classical barrier to capture without light. Any error in HSE06's gap passes into these energies. Stiff modes rule the phonons' mean energy, so the Huang–Rhys factor is a lower bound. The hole is taken from its band's edge, though by this method it first traps itself in this crystal, by 1.97 eV, which would lower the zero-phonon line by as much. In our tests in GaN, this method's emission peaks were 0.15 to 0.9 eV too low.", "F₂ is taken as no richer than at 1000 K and 1 bar, and all else is at 0 K. With the Fermi level less than 4.66 eV above the valence-band top its energy is below zero, so it would form until it had pushed the Fermi level back.", "The size correction reaches 2.7 eV, so the energy at a charge of +3 is less sure. The level (0/−1) lies inside r²SCAN's own conduction band, and would leave the gap if it moved with that edge to HSE06's. The level (0/−1) lies so near the conduction-band bottom that the charge −1 may not be stable. Each charge's spin was chosen at a k-point that splits degenerate levels, and in PBEsol unless another came close there, so a higher one may be the true one. Only its likeliest places were calculated, so a lower one may have been missed. Only the nearest neighbours are listed, so longer bonds may be left out. HSE06 often makes so wide a gap too narrow, by a few tenths of an eV or, in the widest, by over 2 eV, so levels may lie further from one edge or both than is given, and one just inside the true gap may be missed. The edges' error also passes into the formation energies of charged states, and of those with a shallow or localised carrier."], "on_the_method": {"known_error": "This sort of defect wasn't checked systematically, but donors' levels deeper than 0.1 eV were 0.4 eV from measured ones on average, and anion vacancies' 0.6 eV; formation energies were 0.5 eV off for Schottky and Frenkel pairs, nearly all in halides, and a like calculation of neutral oxygen vacancies was 0.8 eV off."}}, "run_times": {"this_property": ["Our DFT code, r²SCAN single point (30 atoms, 24 k-points): 17 s on 4 vCPUs (Intel Xeon).", "Our DFT code, HSE06 single point with band energies (30 atoms, 15 k-points, bands at 1 k-point): 96 s on 16 vCPUs (AMD EPYC).", "Our DFT code, r²SCAN single point with band energies (30 atoms, 63 k-points, bands at 4 k-points): 12 s on 16 vCPUs (AMD EPYC).", "Our DFT code, r²SCAN DFPT Γ-point phonons, permittivity and Born charges with their ground state (30 atoms, 24 k-points, further k-points of its own for the field's response): 72 s on 16 vCPUs (AMD EPYC).", "pydefect, finite-size charge corrections, 18 runs: 2 to 4 s each on 4 vCPUs, summing to 44 s.", "Its runs, timed or not, include those on the perfect crystal, and any on an element, but not those behind its hull of competing phases."]}}